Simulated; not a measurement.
{"formula": "ZnTa2(P2O7)3", "space_group": "P2_1/c", "property": "relaxed structure and formation energy", "method": {"name": "r²SCAN", "program": "dft", "known_error": "On oxides and halides in our tests, it missed measured formation enthalpies by 0.07 eV per atom and volumes by 1% on average. Its competing phases and elements may have used any of our builds. Put on one zero, their energies agreed within 0.13 meV per atom in nine of ten, but about one magnetic run in fifty ended in another state."}, "notes": ["A learned potential took the relaxation's first steps, and DFT finished it. No distortion of lower symmetry was looked for, except any that an order of spins or orbitals brings, so the crystal may be unstable against one.", "The values with spin–orbit coupling rest on a further run, with no atom moved. All the others leave it out.", "The hull is built from a list of measured and predicted phases of these elements, in the same method. Most of those were relaxed by a learned potential and then loosely by DFT, which in a few left the potential's cell as it was.", "In our tests the cohesive energies of 22 transition metals missed by 0.4 eV per atom on average, and a compound carries its elements' errors in proportion.", "A label such as P1 counts that element's sites, in the structure's order.", "The formation energy is relative to hcp Zn, bcc Ta, black P (measured enthalpies usually start from red P or else from white P, which lies higher) and O₂ molecules.", "Our list of phases has no other structure of this formula, so none was compared.", "In a wide-gap oxide of Ti, V, Nb, Ta, Mo or W, the gap in r²SCAN is typically 0 to 15% below the measured edge of absorption, by our tests.", "With spin–orbit coupling a gap in r²SCAN is usually too narrow, so it needn't be nearer the real one than the gap without."], "caution": "Some of these results are doubtful; see the notes after them.", "values": {"formation_energy_eV_per_atom": -2.5, "energy_above_hull_meV_per_atom": 0, "cohesive_energy_eV_per_atom": 5.75, "band_gap_eV": 3.87, "gap_is_direct": true, "least_direct_gap_eV": 3.87, "density_g_per_cm3": 3.97, "volume_Å3_per_atom": 13.23, "magnetic_order": "none", "formation_energy_with_spin_orbit_eV_per_atom": -2.499, "band_gap_with_spin_orbit_eV": 3.76, "least_direct_gap_with_spin_orbit_eV": 3.76, "dimensions_of_bonding": 3, "is_polar": false, "nearest_neighbours_Å": {"P–O": 1.47, "Ta–O": 1.95, "Zn–O": 2.03}, "neighbours": {"Zn": "6 O (2 at 2.03, 2 at 2.06 and 2 at 2.11 Å) [ZnO₆ octahedron]", "Ta": "6 O at 1.95 to 1.98 Å [TaO₆ octahedron]", "P1, P2 and P3": "4 O at 1.47 to 1.59 Å", "O1": "2 P at 1.56 Å (180° apart)", "O2, O5, O6, O8, O9 and O10": "1 P at 1.54 to 1.55 Å and 1 Ta at 1.95 to 1.98 Å (P–O–Ta 148 to 164°)", "O3, O4 and O7": "1 P at 1.47 Å and 1 Zn at 2.03 to 2.11 Å (P–O–Zn 134 to 144°)", "O11": "2 P at 1.59 Å (137° apart)"}, "lowest_mixture_of_other_formulas": [{"formula": "ZnP4O11", "space_group": "P2_1/c", "share_of_atoms": 0.533, "formation_energy_eV_per_atom": -2.181, "structure_is_from": "the Materials Project"}, {"formula": "TaO(PO4)", "space_group": "Pnma", "share_of_atoms": 0.467, "formation_energy_eV_per_atom": -2.812, "structure_is_from": "the Materials Project"}], "energy_above_that_mixture_meV_per_atom": -25}, "structure": {"cell": {"a": 6.539, "b": 7.908, "c": 16.585, "beta": 112.21}, "sites": [["Zn", "2a", 0, 0, 0], ["Ta", "4e", 0.2946, 0.0231, 0.3332], ["P", "4e", 0.1809, 0.6031, 0.3383], ["P", "4e", 0.206, 0.1168, 0.5194], ["P", "4e", 0.446, 0.6077, 0.6646], ["O", "2c", 0, 0, 0.5], ["O", "4e", -0.0074, 0.0775, 0.2553], ["O", "4e", 0.1392, 0.4996, 0.404], ["O", "4e", 0.1697, 0.2155, 0.05], ["O", "4e", 0.2035, 0.7049, 0.8558], ["O", "4e", 0.2421, 0.1146, 0.4327], ["O", "4e", 0.2729, 0.6354, 0.5779], ["O", "4e", 0.3576, 0.576, 0.737], ["O", "4e", 0.3874, 0.245, 0.3059], ["O", "4e", 0.399, 0.022, 0.5878], ["O", "4e", 0.4092, 0.5573, 0.3297]], "relaxed_in": "r²SCAN", "before_relaxation": {"source": "a guess, made by putting other elements into another crystal's structure, and relaxing or resizing it with learned potentials", "space_group": "P2_1/c", "cell": {"a": 6.605, "b": 8.004, "c": 16.833, "beta": 112.61}, "sites": [["Zn", "2a", 0, 0, 0], ["Ta", "4e", 0.3011, 0.0191, 0.3336], ["P", "4e", 0.1765, 0.6032, 0.3381], ["P", "4e", 0.2033, 0.1156, 0.5151], ["P", "4e", 0.4509, 0.6072, 0.6663], ["O", "2c", 0, 0, 0.5], ["O", "4e", 0.0039, 0.0735, 0.2526], ["O", "4e", 0.1414, 0.509, 0.4067], ["O", "4e", 0.1686, 0.2164, 0.043], ["O", "4e", 0.2046, 0.7063, 0.8515], ["O", "4e", 0.2333, 0.1066, 0.4287], ["O", "4e", 0.2689, 0.6267, 0.5821], ["O", "4e", 0.3775, 0.5757, 0.7416], ["O", "4e", 0.3939, 0.2409, 0.31], ["O", "4e", 0.399, 0.0251, 0.5833], ["O", "4e", 0.3991, 0.5521, 0.3277]]}}, "notes_on_the_results": {"notes": ["Through its 6 O, Zn shares corners with 6 P. Through its 6 O, Ta shares corners with 6 P. Through its 4 O, each P shares corners with 1 Zn, 2 Ta and 1 P (P–O–P 137 to 180°).", "The relaxed crystal is itself among the listed phases, one built by analogy with a form of MnTa₂P₆O₂₁.", "No moments survive from a start with parallel spins.", "The band gap is direct, at Γ.", "Its band edges weren't searched for again with spin–orbit coupling, so its gap with that may be too wide."]}, "run_times": {"relaxation_and_ground_state": ["The learned potential PET-MAD, first guess at the structure, which DFT may not use (60 atoms): 27 s on 4 vCPUs (AMD EPYC).", "r²SCAN single point, 2 runs (60 atoms): 19 s (48 k-points) and 20 s (18 k-points, spin-polarised) on 16 vCPUs (AMD EPYC).", "r²SCAN single point (60 atoms, 8 k-points): 23 s on 4 vCPUs (AMD EPYC).", "r²SCAN relaxation (60 atoms, 18 k-points, 6 steps): 24 s on 16 vCPUs (AMD EPYC).", "r²SCAN single point with band energies, 2 runs (60 atoms, 12 k-points): 27 s (bands at 32 k-points) and 42 s (bands at 56 k-points) on 16 vCPUs (AMD EPYC).", "r²SCAN+SOC single point with band energies (60 atoms, 8 k-points, bands at 13 k-points): 45 s on 16 vCPUs (AMD EPYC).", "Together these used 51 vCPU-minutes."]}}